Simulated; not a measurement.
{"material": "amorphous P₀.₈Hf₀.₂O₁.₇₅N₀.₄₄ on 3C-SiC", "family": "amorphous insulators on silicon, germanium and other cubic channels", "design": {"channel": "3C-SiC", "host": "P", "guest": "Hf", "share": 0.2, "nitrogen": 0.2}, "what": "one periodic stack of amorphous P₀.₈Hf₀.₂O₁.₇₅N₀.₄₄ and 3C-SiC(001), with two interfaces", "formula": "Hf6C60N16O68P24Si70", "method": "A stack is periodic, with two abrupt interfaces on 3C-SiC(001), and has no native oxide, interlayer, hydrogen or fixed charge. Both of the channel's faces end in Si. The insulator has just enough extra anions to take the electrons of the faces' cut bonds. The insulator was melted and quenched between the faces by the learned potential PET-MAD, with every mass set to 25 u, under restraints that keep the channel whole, its back bonds free of anions, the anions apart and the film unpolarised. Then r²SCAN relaxed it for up to about eight steps at one k-point, with the channel's inner planes held, and lined up the two sides by the potentials at their atoms. The insulator's edges are medians over 4 cells of the glass alone, which PET-MAD quenched and r²SCAN relaxed. They are from PBE0 with 1/ε∞ of exact exchange, in one snapshot of PET-MAD's zero-point and 300 K vibrations. The channel's edges are HSE06's at r²SCAN's lattice, with the valence edge raised as spin–orbit coupling raises r²SCAN's. The code is our DFT code, but for the channel's lattice and spin–orbit shift and the glass's ε∞, which are VASP's.", "check_against_measurements": {"summary": "This method failed its check, against internal photoemission from one group on 12 channels and photoemission from seven groups on silicon. Between channels, a change in the insulator's conduction edge over the channel's valence edge was 0.68 eV off (root mean square), where 0.5 was allowed and predicting no change gives 0.70. A change of insulator was 0.69 eV off for electrons, against 0.64, and 0.87 for holes, against 0.92. Without silica, both were about twice as far off as predicting no change. Against internal photoemission, the conduction edges of insulators other than silica lay 0.5 eV too low on silicon, on average, and 0.5 eV too high on germanium. Barriers for holes were 0.7 eV too high on average, and Al₂O₃'s and HfO₂'s on silicon 0.9 to 2.3 eV too high. Nine of the alloy channels weren't compared, SiGe among them. The channel's gap, which the barrier for electrons subtracts, is unchecked, as are the density, the permittivity and the bonds.", "properties": {}}, "caveats": ["The potential feels no long-range field, and it sets where the ions near the interface end up, and so the interface's dipole. Melting eight pairs again in r²SCAN moved their mean barriers by up to 0.7 eV, and the standard errors leave that out.", "A stack has a gap if r²SCAN gives it over 0.3 eV at its one k-point. The others are averaged in, and the mean is unsound if they are the majority.", "By our own rule, a cell is partly crystallised if its cations' strongest Bragg peak is over half a perfect crystal's. Glassy ones have 0.15 to 0.4 of it, and some lie between.", "The hybrid's gaps of these glasses can miss those of real films by about 2 eV either way. Silica's is 9.9 eV against a measured 8.9 (Afanas'ev and Stesmans, 2000)."], "this_stack": {"electron_barrier_ev": 3.856, "hole_barrier_ev": 1.692, "r2scan_gap_at_one_k_point_ev": 2.507}, "mean_of_all_stacks": {"electron_barrier_ev": null, "hole_barrier_ev": null, "percent_with_a_gap": 10.0}, "partly_crystallised": false, "strongest_bragg_peak_of_the_cations": 0.226, "mean_atom_of_the_channel_faces": {"bonds_to_insulator_anions": 2.05, "bonds_to_insulator_cations": 0.05, "bonds_along_the_face": 0.0, "share_with_under_four_bonds": 0.0}, "largest_force_left_ev_angstrom": 0.125, "quench_ps": 14.4, "structure_from_learned_potential": {"lattice_angstrom": [[8.708, 4.354, 0.0], [-4.354, 8.708, 0.0], [0.0, 0.0, 33.448]], "sites_fractional": [["Si", 0.9892, 0.0097, 0.4021], ["Si", 0.2855, 0.0958, 0.3854], ["Si", 0.2158, 0.4028, 0.3856], ["Si", 0.4972, 0.4954, 0.3863], ["Si", 0.403, 0.8, 0.3851], ["Si", 0.6847, 0.8967, 0.3918], ["Si", 0.5698, 0.1799, 0.3937], ["Si", 0.9315, 0.3194, 0.3934], ["Si", 0.7961, 0.5991, 0.3909], ["Si", 0.1058, 0.7082, 0.3898], ["C", 0.2491, 0.2503, 0.3543], ["C", 0.3458, 0.9472, 0.3549], ["C", 0.4514, 0.6468, 0.3556], ["C", 0.5518, 0.3417, 0.3588], ["C", 0.6404, 0.0463, 0.3586], ["C", 0.7431, 0.7464, 0.359], ["C", 0.8535, 0.4524, 0.3597], ["C", 0.945, 0.1551, 0.3632], ["C", 0.0462, 0.8559, 0.3605], ["C", 0.153, 0.556, 0.3576], ["Si", 0.0945, 0.199, 0.3257], ["Si", 0.1929, 0.8993, 0.3253], ["Si", 0.3, 0.6013, 0.3239], ["Si", 0.4013, 0.2978, 0.3241], ["Si", 0.4976, 0.999, 0.3243], ["Si", 0.601, 0.6992, 0.3243], ["Si", 0.702, 0.3962, 0.3263], ["Si", 0.7967, 0.1014, 0.3282], ["Si", 0.8987, 0.8014, 0.3272], ["Si", 0.0015, 0.5028, 0.3252], ["C", 0.15, 0.05, 0.2929], ["C", 0.45, 0.15, 0.2929], ["C", 0.35, 0.45, 0.2929], ["C", 0.65, 0.55, 0.2929], ["C", 0.55, 0.85, 0.2929], ["C", 0.85, 0.95, 0.2929], ["C", 0.75, 0.25, 0.2929], ["C", 0.05, 0.35, 0.2929], ["C", 0.95, 0.65, 0.2929], ["C", 0.25, 0.75, 0.2929], ["Si", 0.0, 0.0, 0.2603], ["Si", 0.3, 0.1, 0.2603], ["Si", 0.2, 0.4, 0.2603], ["Si", 0.5, 0.5, 0.2603], ["Si", 0.4, 0.8, 0.2603], ["Si", 0.7, 0.9, 0.2603], ["Si", 0.6, 0.2, 0.2603], ["Si", 0.9, 0.3, 0.2603], ["Si", 0.8, 0.6, 0.2603], ["Si", 0.1, 0.7, 0.2603], ["C", 0.25, 0.25, 0.2278], ["C", 0.35, 0.95, 0.2278], ["C", 0.45, 0.65, 0.2278], ["C", 0.55, 0.35, 0.2278], ["C", 0.65, 0.05, 0.2278], ["C", 0.75, 0.75, 0.2278], ["C", 0.85, 0.45, 0.2278], ["C", 0.95, 0.15, 0.2278], ["C", 0.05, 0.85, 0.2278], ["C", 0.15, 0.55, 0.2278], ["Si", 0.1, 0.2, 0.1953], ["Si", 0.2, 0.9, 0.1953], ["Si", 0.3, 0.6, 0.1953], ["Si", 0.4, 0.3, 0.1953], ["Si", 0.5, 1.0, 0.1953], ["Si", 0.6, 0.7, 0.1953], ["Si", 0.7, 0.4, 0.1953], ["Si", 0.8, 0.1, 0.1953], ["Si", 0.9, 0.8, 0.1953], ["Si", 1.0, 0.5, 0.1953], ["C", 0.15, 0.05, 0.1627], ["C", 0.45, 0.15, 0.1627], ["C", 0.35, 0.45, 0.1627], ["C", 0.65, 0.55, 0.1627], ["C", 0.55, 0.85, 0.1627], ["C", 0.85, 0.95, 0.1627], ["C", 0.75, 0.25, 0.1627], ["C", 0.05, 0.35, 0.1627], ["C", 0.95, 0.65, 0.1627], ["C", 0.25, 0.75, 0.1627], ["Si", 0.0, 0.0, 0.1302], ["Si", 0.3, 0.1, 0.1302], ["Si", 0.2, 0.4, 0.1302], ["Si", 0.5, 0.5, 0.1302], ["Si", 0.4, 0.8, 0.1302], ["Si", 0.7, 0.9, 0.1302], ["Si", 0.6, 0.2, 0.1302], ["Si", 0.9, 0.3, 0.1302], ["Si", 0.8, 0.6, 0.1302], ["Si", 0.1, 0.7, 0.1302], ["C", 0.25, 0.25, 0.0976], ["C", 0.35, 0.95, 0.0976], ["C", 0.45, 0.65, 0.0976], ["C", 0.55, 0.35, 0.0976], ["C", 0.65, 0.05, 0.0976], ["C", 0.75, 0.75, 0.0976], ["C", 0.85, 0.45, 0.0976], ["C", 0.95, 0.15, 0.0976], ["C", 0.05, 0.85, 0.0976], ["C", 0.15, 0.55, 0.0976], ["Si", 0.0998, 0.1983, 0.0659], ["Si", 0.197, 0.8986, 0.0644], ["Si", 0.3012, 0.5956, 0.0655], ["Si", 0.4002, 0.2978, 0.0652], ["Si", 0.5014, 0.9998, 0.0649], ["Si", 0.6003, 0.7029, 0.065], ["Si", 0.6977, 0.4036, 0.0656], ["Si", 0.798, 0.1031, 0.0652], ["Si", 0.9017, 0.8059, 0.0636], ["Si", 0.0019, 0.501, 0.0657], ["C", 0.1458, 0.0492, 0.0318], ["C", 0.4501, 0.1479, 0.0322], ["C", 0.3485, 0.4455, 0.0317], ["C", 0.6497, 0.5556, 0.0322], ["C", 0.5534, 0.8512, 0.0308], ["C", 0.8483, 0.9591, 0.0302], ["C", 0.7442, 0.2542, 0.0334], ["C", 0.0507, 0.3498, 0.0345], ["C", 0.9562, 0.6542, 0.0307], ["C", 0.253, 0.7446, 0.0323], ["Si", 0.9906, 0.0335, 0.9967], ["Si", 0.3004, 0.0895, 0.001], ["Si", 0.2012, 0.3752, 0.0001], ["Si", 0.4988, 0.5014, 0.0005], ["Si", 0.4017, 0.797, 0.0001], ["Si", 0.6995, 0.9077, 0.9976], ["Si", 0.5961, 0.2077, 0.0002], ["Si", 0.8939, 0.3155, 0.004], ["Si", 0.8015, 0.6046, 0.0009], ["Si", 0.1194, 0.6692, 0.0004], ["O", 0.8325, 0.9384, 0.4117], ["N", 0.4773, 0.7312, 0.5947], ["O", 0.2446, 0.2199, 0.5557], ["O", 0.3559, 0.4484, 0.4101], ["O", 0.8442, 0.4561, 0.9808], ["N", 0.9391, 0.6186, 0.9222], ["O", 0.8072, 0.4031, 0.6409], ["P", 0.6599, 0.09, 0.9186], ["N", 0.6409, 0.0593, 0.9693], ["P", 0.9155, 0.2374, 0.4726], ["O", 0.0168, 0.3005, 0.5014], ["N", 0.7632, 0.7579, 0.9708], ["P", 0.5567, 0.9135, 0.8718], ["O", 0.9587, 0.1089, 0.4515], ["N", 0.141, 0.5072, 0.9712], ["N", 0.9656, 0.0791, 0.8894], ["O", 0.9448, 0.6316, 0.7395], ["P", 0.1083, 0.5977, 0.9306], ["O", 0.2815, 0.8982, 0.5686], ["P", 0.1703, 0.8661, 0.6592], ["O", 0.0136, 0.6235, 0.4898], ["O", 0.1476, 0.8103, 0.701], ["O", 0.7813, 0.2209, 0.4998], ["Hf", 0.0484, 0.6891, 0.8425], ["O", 0.1062, 0.0234, 0.6596], ["P", 0.9473, 0.0476, 0.668], ["O", 0.5773, 0.3739, 0.4805], ["O", 0.7261, 0.6673, 0.8984], ["N", 0.5318, 0.8453, 0.4179], ["N", 0.022, 0.9459, 0.9561], ["P", 0.8231, 0.0947, 0.5854], ["O", 0.1193, 0.0743, 0.8277], ["O", 0.0518, 0.7643, 0.549], ["O", 0.8123, 0.9639, 0.5599], ["O", 0.1112, 0.498, 0.8122], ["O", 0.0702, 0.7957, 0.6298], ["O", 0.7423, 0.4698, 0.7224], ["O", 0.4617, 0.5941, 0.4711], ["O", 0.8691, 0.4479, 0.569], ["O", 0.2521, 0.2328, 0.9771], ["O", 0.2644, 0.7487, 0.4132], ["Hf", 0.4019, 0.8067, 0.4706], ["O", 0.0794, 0.0339, 0.7548], ["O", 0.8367, 0.6429, 0.6199], ["O", 0.7084, 0.5793, 0.4923], ["O", 0.869, 0.8151, 0.843], ["O", 0.9822, 0.2843, 0.8357], ["Hf", 0.9982, 0.8366, 0.7449], ["O", 0.8629, 0.3402, 0.4394], ["N", 0.8466, 0.0709, 0.8175], ["O", 0.0847, 0.3577, 0.4119], ["O", 0.5844, 0.8098, 0.5046], ["O", 0.3452, 0.9775, 0.4926], ["P", 0.126, 0.6556, 0.5246], ["P", 0.9607, 0.7363, 0.4593], ["O", 0.3495, 0.9435, 0.9782], ["P", 0.7159, 0.7324, 0.5092], ["P", 0.831, 0.7636, 0.9245], ["O", 0.7685, 0.4021, 0.903], ["P", 0.5104, 0.607, 0.6216], ["O", 0.0941, 0.7816, 0.7943], ["O", 0.4486, 0.6484, 0.9777], ["O", 0.5478, 0.3546, 0.9776], ["N", 0.6546, 0.169, 0.4365], ["O", 0.8742, 0.998, 0.6261], ["O", 0.6306, 0.5152, 0.5967], ["Hf", 0.0739, 0.3266, 0.5617], ["O", 0.2518, 0.7058, 0.5038], ["O", 0.7746, 0.7144, 0.5494], ["O", 0.517, 0.0633, 0.8874], ["O", 0.4541, 0.8062, 0.8739], ["O", 0.1549, 0.0501, 0.4111], ["N", 0.9177, 0.2005, 0.6751], ["O", 0.9342, 0.3881, 0.7669], ["O", 0.3276, 0.0723, 0.7811], ["N", 0.501, 0.4616, 0.8464], ["O", 0.1546, 0.2675, 0.78], ["P", 0.6322, 0.2151, 0.4795], ["O", 0.6811, 0.9184, 0.906], ["O", 0.4866, 0.9951, 0.5929], ["O", 0.8034, 0.8649, 0.7726], ["O", 0.8867, 0.5496, 0.8492], ["O", 0.1447, 0.7328, 0.9541], ["P", 0.5934, 0.521, 0.464], ["N", 0.9442, 0.6514, 0.418], ["P", 0.0481, 0.3665, 0.7993], ["P", 0.9701, 0.1181, 0.8435], ["O", 0.1453, 0.5224, 0.547], ["O", 0.7063, 0.1828, 0.5936], ["O", 0.6361, 0.917, 0.8304], ["O", 0.415, 0.1474, 0.4111], ["O", 0.171, 0.5716, 0.8907], ["P", 0.95, 0.3441, 0.6577], ["O", 0.0904, 0.8411, 0.8855], ["O", 0.9413, 0.1841, 0.9781], ["O", 0.5431, 0.154, 0.5116], ["O", 0.058, 0.3624, 0.6254], ["N", 0.4291, 0.5078, 0.8256], ["P", 0.8868, 0.4913, 0.7306], ["O", 0.9597, 0.1626, 0.5745], ["N", 0.3235, 0.871, 0.6462], ["O", 0.8223, 0.7942, 0.4783], ["N", 0.6429, 0.5365, 0.4179], ["Hf", 0.9132, 0.8072, 0.5905], ["P", 0.1817, 0.0993, 0.7834], ["P", 0.7907, 0.5022, 0.6039], ["O", 0.8954, 0.945, 0.6976], ["P", 0.3869, 0.8749, 0.6026], ["O", 0.9868, 0.4427, 0.6935], ["P", 0.824, 0.5335, 0.8905], ["P", 0.7952, 0.9168, 0.8153], ["O", 0.0568, 0.8513, 0.4525], ["P", 0.9981, 0.9371, 0.9105], ["Hf", 0.3774, 0.0733, 0.5435]]}, "structure_after_r2scan": {"lattice_angstrom": [[8.708, 4.354, 0.0], [-4.354, 8.708, 0.0], [0.0, 0.0, 33.448]], "sites_fractional": [["Si", 0.9913, 0.0095, 0.4001], ["Si", 0.2877, 0.0963, 0.3854], ["Si", 0.2171, 0.4029, 0.3857], ["Si", 0.4983, 0.4955, 0.3866], ["Si", 0.4052, 0.8003, 0.3854], ["Si", 0.687, 0.8973, 0.3918], ["Si", 0.5719, 0.1803, 0.3938], ["Si", 0.9324, 0.3189, 0.3934], ["Si", 0.7983, 0.5988, 0.3909], ["Si", 0.1084, 0.7087, 0.3903], ["C", 0.2506, 0.2506, 0.3544], ["C", 0.3473, 0.9473, 0.355], ["C", 0.4526, 0.647, 0.3558], ["C", 0.5531, 0.342, 0.359], ["C", 0.6417, 0.0468, 0.3587], ["C", 0.7444, 0.7463, 0.3592], ["C", 0.8545, 0.4519, 0.3598], ["C", 0.9457, 0.1561, 0.3629], ["C", 0.0476, 0.8552, 0.3605], ["C", 0.1542, 0.5564, 0.3577], ["Si", 0.0957, 0.1998, 0.3258], ["Si", 0.1945, 0.8992, 0.3254], ["Si", 0.3011, 0.6016, 0.3241], ["Si", 0.4024, 0.2981, 0.3244], ["Si", 0.4984, 0.9993, 0.3245], ["Si", 0.6017, 0.6992, 0.3246], ["Si", 0.7027, 0.3966, 0.3264], ["Si", 0.7973, 0.1016, 0.3282], ["Si", 0.8994, 0.801, 0.3273], ["Si", 0.0024, 0.5028, 0.3254], ["C", 0.15, 0.05, 0.2929], ["C", 0.45, 0.15, 0.2929], ["C", 0.35, 0.45, 0.2929], ["C", 0.65, 0.55, 0.2929], ["C", 0.55, 0.85, 0.2929], ["C", 0.85, 0.95, 0.2929], ["C", 0.75, 0.25, 0.2929], ["C", 0.05, 0.35, 0.2929], ["C", 0.95, 0.65, 0.2929], ["C", 0.25, 0.75, 0.2929], ["Si", 0.0, 0.0, 0.2603], ["Si", 0.3, 0.1, 0.2603], ["Si", 0.2, 0.4, 0.2603], ["Si", 0.5, 0.5, 0.2603], ["Si", 0.4, 0.8, 0.2603], ["Si", 0.7, 0.9, 0.2603], ["Si", 0.6, 0.2, 0.2603], ["Si", 0.9, 0.3, 0.2603], ["Si", 0.8, 0.6, 0.2603], ["Si", 0.1, 0.7, 0.2603], ["C", 0.25, 0.25, 0.2278], ["C", 0.35, 0.95, 0.2278], ["C", 0.45, 0.65, 0.2278], ["C", 0.55, 0.35, 0.2278], ["C", 0.65, 0.05, 0.2278], ["C", 0.75, 0.75, 0.2278], ["C", 0.85, 0.45, 0.2278], ["C", 0.95, 0.15, 0.2278], ["C", 0.05, 0.85, 0.2278], ["C", 0.15, 0.55, 0.2278], ["Si", 0.1, 0.2, 0.1953], ["Si", 0.2, 0.9, 0.1953], ["Si", 0.3, 0.6, 0.1953], ["Si", 0.4, 0.3, 0.1953], ["Si", 0.5, 1.0, 0.1953], ["Si", 0.6, 0.7, 0.1953], ["Si", 0.7, 0.4, 0.1953], ["Si", 0.8, 0.1, 0.1953], ["Si", 0.9, 0.8, 0.1953], ["Si", 1.0, 0.5, 0.1953], ["C", 0.15, 0.05, 0.1627], ["C", 0.45, 0.15, 0.1627], ["C", 0.35, 0.45, 0.1627], ["C", 0.65, 0.55, 0.1627], ["C", 0.55, 0.85, 0.1627], ["C", 0.85, 0.95, 0.1627], ["C", 0.75, 0.25, 0.1627], ["C", 0.05, 0.35, 0.1627], ["C", 0.95, 0.65, 0.1627], ["C", 0.25, 0.75, 0.1627], ["Si", 0.0, 0.0, 0.1302], ["Si", 0.3, 0.1, 0.1302], ["Si", 0.2, 0.4, 0.1302], ["Si", 0.5, 0.5, 0.1302], ["Si", 0.4, 0.8, 0.1302], ["Si", 0.7, 0.9, 0.1302], ["Si", 0.6, 0.2, 0.1302], ["Si", 0.9, 0.3, 0.1302], ["Si", 0.8, 0.6, 0.1302], ["Si", 0.1, 0.7, 0.1302], ["C", 0.25, 0.25, 0.0976], ["C", 0.35, 0.95, 0.0976], ["C", 0.45, 0.65, 0.0976], ["C", 0.55, 0.35, 0.0976], ["C", 0.65, 0.05, 0.0976], ["C", 0.75, 0.75, 0.0976], ["C", 0.85, 0.45, 0.0976], ["C", 0.95, 0.15, 0.0976], ["C", 0.05, 0.85, 0.0976], ["C", 0.15, 0.55, 0.0976], ["Si", 0.0999, 0.1984, 0.066], ["Si", 0.1973, 0.8987, 0.0646], ["Si", 0.3013, 0.5956, 0.0656], ["Si", 0.4007, 0.2976, 0.0652], ["Si", 0.5017, 0.9994, 0.0647], ["Si", 0.6006, 0.7023, 0.0649], ["Si", 0.698, 0.4029, 0.0655], ["Si", 0.7984, 0.1023, 0.065], ["Si", 0.9017, 0.8052, 0.0635], ["Si", 0.0021, 0.5004, 0.0656], ["C", 0.1469, 0.0495, 0.0325], ["C", 0.451, 0.1478, 0.0322], ["C", 0.3489, 0.4454, 0.0321], ["C", 0.65, 0.5546, 0.0324], ["C", 0.5538, 0.8505, 0.031], ["C", 0.8492, 0.958, 0.0302], ["C", 0.7448, 0.2537, 0.0336], ["C", 0.051, 0.3492, 0.0347], ["C", 0.9562, 0.653, 0.0309], ["C", 0.253, 0.7449, 0.0327], ["Si", 0.9936, 0.0323, 0.9975], ["Si", 0.3005, 0.0894, 0.0014], ["Si", 0.2023, 0.3747, 0.0008], ["Si", 0.4988, 0.5012, 0.0009], ["Si", 0.4017, 0.7966, 0.0005], ["Si", 0.7001, 0.9068, 0.9976], ["Si", 0.5971, 0.2078, 0.0003], ["Si", 0.8946, 0.3137, 0.0042], ["Si", 0.8018, 0.6024, 0.0009], ["Si", 0.1194, 0.6701, 0.0008], ["O", 0.836, 0.939, 0.4112], ["N", 0.5137, 0.7399, 0.5976], ["O", 0.2539, 0.2164, 0.5558], ["O", 0.3566, 0.4487, 0.4102], ["O", 0.8452, 0.4538, 0.9809], ["N", 0.9439, 0.6141, 0.9219], ["O", 0.8281, 0.4033, 0.6429], ["P", 0.6738, 0.0943, 0.9193], ["N", 0.6431, 0.0602, 0.9692], ["P", 0.9209, 0.2364, 0.4729], ["O", 0.0222, 0.2994, 0.5019], ["N", 0.7647, 0.7554, 0.9709], ["P", 0.5698, 0.924, 0.8714], ["O", 0.9632, 0.1073, 0.4524], ["N", 0.1444, 0.5065, 0.9719], ["N", 0.9837, 0.0834, 0.8904], ["O", 0.9641, 0.6298, 0.7412], ["P", 0.112, 0.5943, 0.9314], ["O", 0.3087, 0.884, 0.5688], ["P", 0.1856, 0.8611, 0.6595], ["O", 0.0188, 0.6221, 0.4904], ["O", 0.1614, 0.8047, 0.7013], ["O", 0.7867, 0.2198, 0.5003], ["Hf", 0.062, 0.6905, 0.8439], ["O", 0.1249, 0.0192, 0.6603], ["P", 0.9668, 0.0457, 0.669], ["O", 0.584, 0.3733, 0.4812], ["O", 0.7334, 0.6682, 0.8974], ["N", 0.5349, 0.8449, 0.418], ["N", 0.0351, 0.949, 0.9571], ["P", 0.8364, 0.0936, 0.5874], ["O", 0.1352, 0.0726, 0.8289], ["O", 0.0636, 0.7647, 0.5493], ["O", 0.82, 0.9629, 0.5621], ["O", 0.1313, 0.4972, 0.8134], ["O", 0.086, 0.7937, 0.6296], ["O", 0.7644, 0.4667, 0.7231], ["O", 0.4689, 0.5922, 0.4723], ["O", 0.8815, 0.4439, 0.5702], ["O", 0.2528, 0.2327, 0.9778], ["O", 0.2676, 0.7485, 0.4134], ["Hf", 0.4098, 0.805, 0.4714], ["O", 0.1014, 0.0317, 0.7559], ["O", 0.8542, 0.6416, 0.6205], ["O", 0.7171, 0.5775, 0.4925], ["O", 0.8843, 0.8179, 0.8439], ["O", 0.0013, 0.2849, 0.8368], ["Hf", 0.0173, 0.8348, 0.7462], ["O", 0.8666, 0.3386, 0.4398], ["N", 0.8619, 0.074, 0.819], ["O", 0.0857, 0.358, 0.4115], ["O", 0.5927, 0.8065, 0.5057], ["O", 0.3543, 0.9751, 0.4938], ["P", 0.1332, 0.654, 0.5244], ["P", 0.9665, 0.7341, 0.4594], ["O", 0.3501, 0.9435, 0.9791], ["P", 0.7253, 0.7301, 0.5099], ["P", 0.8377, 0.7606, 0.9251], ["O", 0.7699, 0.4029, 0.8996], ["P", 0.5298, 0.61, 0.6239], ["O", 0.1119, 0.7807, 0.7958], ["O", 0.4486, 0.6481, 0.9783], ["O", 0.5479, 0.355, 0.9783], ["N", 0.6567, 0.1689, 0.4369], ["O", 0.8913, 0.9959, 0.6276], ["O", 0.6472, 0.5117, 0.6001], ["Hf", 0.0845, 0.3249, 0.5616], ["O", 0.2581, 0.7028, 0.503], ["O", 0.7876, 0.7124, 0.5497], ["O", 0.5363, 0.0767, 0.8859], ["O", 0.4624, 0.8218, 0.874], ["O", 0.1558, 0.0496, 0.4103], ["N", 0.9412, 0.1996, 0.6757], ["O", 0.9564, 0.3858, 0.7676], ["O", 0.347, 0.0687, 0.7844], ["N", 0.467, 0.4579, 0.8542], ["O", 0.175, 0.2652, 0.7816], ["P", 0.6379, 0.2149, 0.4801], ["O", 0.6921, 0.9245, 0.9057], ["O", 0.4946, 0.0061, 0.5965], ["O", 0.8235, 0.8675, 0.7736], ["O", 0.8985, 0.5515, 0.8483], ["O", 0.1446, 0.7309, 0.9544], ["P", 0.6007, 0.5201, 0.4644], ["N", 0.9467, 0.6512, 0.4181], ["P", 0.0688, 0.3658, 0.8004], ["P", 0.9872, 0.1198, 0.8444], ["O", 0.1536, 0.5212, 0.5468], ["O", 0.7221, 0.1836, 0.5967], ["O", 0.6516, 0.9194, 0.8303], ["O", 0.4173, 0.1466, 0.4111], ["O", 0.1782, 0.569, 0.8919], ["P", 0.9718, 0.3442, 0.6587], ["O", 0.1037, 0.8433, 0.8867], ["O", 0.9412, 0.1816, 0.9789], ["O", 0.5506, 0.1539, 0.5127], ["O", 0.0773, 0.3624, 0.6257], ["N", 0.4685, 0.5162, 0.8263], ["P", 0.9084, 0.4892, 0.7316], ["O", 0.9731, 0.1589, 0.5753], ["N", 0.3393, 0.8637, 0.647], ["O", 0.8292, 0.7936, 0.4785], ["N", 0.6458, 0.536, 0.4182], ["Hf", 0.9261, 0.8064, 0.5911], ["P", 0.2013, 0.0971, 0.7852], ["P", 0.8071, 0.4997, 0.6056], ["O", 0.9146, 0.9451, 0.6991], ["P", 0.4091, 0.8749, 0.6045], ["O", 0.0098, 0.4419, 0.6947], ["P", 0.83, 0.5341, 0.8889], ["P", 0.8114, 0.9195, 0.8161], ["O", 0.0644, 0.8473, 0.4526], ["P", 0.015, 0.9418, 0.9116], ["Hf", 0.388, 0.0709, 0.5446]]}, "definitions": "The barrier for holes is the channel's valence edge less the insulator's, and that for electrons is the insulator's conduction edge less the channel's. By our own rule, the glass's valence edge passes over one filled level for every 20 anions, which in oxides usually puts it 0.2 to 0.7 eV under the highest, and with nitrogen can put it further. Its conduction edge passes over up to as many empty levels that are spread over fewer than ten atoms.", "notes_on_the_results": {"why_null": "Most of this design's stacks have no gap, so charge can cross their interfaces and pin the line-up. The mean barriers are left null, as are those of each stack with no gap."}, "run_times": ["r²SCAN and HSE06 on the channel's crystal in our DFT code (8 atoms): 9 s on 16 vCPUs (AMD EPYC).", "melt, quench and vibrations of the glass with PET-MAD, 6 runs (111 atoms): 1,717 to 2,786 s each on 4 vCPUs (AMD EPYC).", "r²SCAN relaxation of the glass in our DFT code, 4 runs (111 atoms): 376 to 580 s each on 16 vCPUs (AMD EPYC).", "levels of the glass in our DFT code, once with HSE06 and twice with dielectric-dependent PBE0, 4 runs (111 atoms): 298 to 375 s each on 16 vCPUs (AMD EPYC, Intel Xeon).", "r²SCAN relaxation of the glass in our DFT code, with no result, 2 runs: 558 to 807 s each on 16 vCPUs (AMD EPYC).", "melt and quench of the insulator on the channel with PET-MAD, 10 runs (244 atoms): 829 to 1,654 s each on 16 vCPUs (AMD EPYC, Intel Xeon).", "r²SCAN relaxation of the stack in our DFT code, 10 runs (244 atoms): 167 to 463 s each on 16 vCPUs (AMD EPYC, Intel Xeon)."]}